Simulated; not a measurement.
{"formula": "In2SnS", "space_group": "I-42d", "property": "Seebeck coefficient against doping and temperature", "of": {"carriers": "holes"}, "method": {"name": "Boltzmann equation at a constant relaxation time, on r²SCAN's bands with spin–orbit coupling and without rVV10", "program": "The DFT code and BoltzTraP2 26.3.1", "known_error": "In our tests on six undoped semimetals at 300 K, it had the wrong sign in four, and missed the measured coefficients by 9 to 177 μV/K. In later tests with the DFT code on ScAs and WSi₂, whose bands overlap by over 1 eV, it had the right signs, and missed their small coefficients by up to 7 μV/K. In our tests on 18 doped crystals with gaps under 1 eV in r²SCAN, it missed 76 measured coefficients by 24 μV/K in the median, and nine in ten by under 100."}, "notes": ["BoltzTraP2 interpolated the bands from 161 k-points that symmetry leaves distinct, and misses further points near the edges by about 4 meV.", "The undoped values hang on the gap, and the coefficient above all on the assumption that electrons and holes have the same relaxation time.", "Each mass is that of one parabolic band with as many holes and the same conductivity or Seebeck coefficient. Those are of the holes alone, and count the undoped crystal's own among them.", "The values without an axis are for grains of all orientations side by side.", "While one sign of carrier conducts, the coefficient depends on how the relaxation time changes with energy, and not on its length. The second set of values has scattering in proportion to the density of states, which in doped crystals missed measurements by more, nearly always falling short, and sometimes had the wrong sign.", "Doping only moves the Fermi level in the static crystal's bands, which is crude at 10²¹ per cm³. Phonon drag and polarons are left out, and whether the crystal can be so doped or so heated isn't calculated."], "caution": "Some of these results are doubtful; see the notes after them.", "structure": {"cell": {"a": 6.196, "c": 12.726}, "sites": [["In", "8d", 0.2672, 0.25, 0.125], ["Sn", "4a", 0, 0, 0], ["S", "4b", 0, 0, 0.5]], "relaxed_in": "r²SCAN+rVV10", "starting_structure": "a calculated one from the Alexandria database"}, "values": {"net_doping_per_cm3": [1e+18, 1e+19, 1e+20, 1e+21], "seebeck_coefficient_microvolt_per_K": {"300 K": [-43, 145, 183, 77], "600 K": [-61, -3, 229, 134], "900 K": [-66, -45, 168, 170]}, "seebeck_coefficient_with_scattering_by_density_of_states_microvolt_per_K": {"300 K": [-32, -84, -212, -1], "600 K": [-14, -29, -107, -186], "900 K": [-12, -18, -62, -182]}, "seebeck_coefficient_by_axis_microvolt_per_K": {"a": {"300 K": [-32, 178, 183, 78], "600 K": [-64, 7, 239, 132], "900 K": [-69, -45, 180, 169]}, "c": {"300 K": [-55, 101, 184, 76], "600 K": [-57, -14, 214, 137], "900 K": [-62, -43, 151, 170]}}, "conductivity_over_relaxation_time_1e18_per_ohm_m_s": {"300 K": [0.56, 0.53, 2.8, 19], "600 K": [1.7, 1.4, 2.5, 18], "900 K": [3.2, 2.8, 2.9, 17]}, "conductivity_over_relaxation_time_by_axis_1e18_per_ohm_m_s": {"a": {"300 K": [0.42, 0.46, 2.6, 18], "600 K": [1.4, 1.1, 2.3, 17], "900 K": [2.9, 2.5, 2.6, 16]}, "c": {"300 K": [0.83, 0.67, 3.0, 20], "600 K": [2.3, 1.8, 2.9, 20], "900 K": [4.0, 3.5, 3.5, 19]}}, "undoped_seebeck_coefficient_microvolt_per_K": {"300 K": -60, "600 K": -65, "900 K": -68}, "undoped_seebeck_coefficient_with_scattering_by_density_of_states_microvolt_per_K": {"300 K": -21, "600 K": -12, "900 K": -11}, "undoped_seebeck_coefficient_by_axis_microvolt_per_K": {"a": {"300 K": -58, "600 K": -69, "900 K": -71}, "c": {"300 K": -63, "600 K": -60, "900 K": -63}}, "undoped_conductivity_over_relaxation_time_1e18_per_ohm_m_s": {"300 K": 0.66, "600 K": 1.8, "900 K": 3.3}, "undoped_conductivity_over_relaxation_time_by_axis_1e18_per_ohm_m_s": {"a": {"300 K": 0.49, "600 K": 1.5, "900 K": 2.9}, "c": {"300 K": 0.98, "600 K": 2.3, "900 K": 4.1}}, "undoped_carriers_of_each_sign_per_cm3": {"300 K": 8.6e+17, "600 K": 4e+18, "900 K": 1e+19}, "fermi_level_below_the_valence_band_top_eV": {"300 K": [-0.09, -0.04, 0.03, 0.14], "600 K": [-0.2, -0.15, -0.04, 0.12], "900 K": [-0.29, -0.26, -0.12, 0.09]}, "conductivity_mass_in_electron_masses": {"300 K": [0.96, 0.97, 1.0, 1.5], "600 K": [1.3, 1.3, 1.3, 1.6], "900 K": [1.5, 1.5, 1.5, 1.7]}, "seebeck_mass_in_electron_masses": {"300 K": [1.8, 1.8, 1.9, 2.7], "600 K": [2.2, 2.2, 2.3, 2.6], "900 K": [2.4, 2.4, 2.4, 2.5]}, "highest_power_factor_over_relaxation_time_1e10_W_per_m_K2_s": {"300 K": 11, "600 K": 32, "900 K": 48}, "doping_at_that_power_factor_per_cm3": {"300 K": 7e+20, "600 K": 1e+21, "900 K": 1e+21}, "seebeck_coefficient_at_that_power_factor_microvolt_per_K": {"300 K": 88, "600 K": 134, "900 K": 170}, "with_a_coefficient_of_at_least_100_microvolt_per_K": {"highest_power_factor_over_relaxation_time_1e10_W_per_m_K2_s": {"300 K": 11}, "doping_at_that_power_factor_per_cm3": {"300 K": 5e+20}, "seebeck_coefficient_at_that_power_factor_microvolt_per_K": {"300 K": 101}}, "gap_of_these_bands_eV": 0.0}, "ground_state": {"method": "r²SCAN+rVV10", "program": "dft", "energy_above_hull_meV_per_atom": 80, "magnetic_order": "none"}, "notes_on_the_results": {"notes": ["The undoped crystal's own electrons and holes change the coefficient by 10 μV/K or more up to 10¹⁹ per cm³ at 300 K, up to 10²⁰ at 600 K and up to 10²⁰ at 900 K, and the second set's often at heavier doping and lower temperature too. Those values, of which some even have their sign reversed, hang on the gap, and on giving electrons and holes the same relaxation time. r²SCAN can close a real gap. HSE06 gives these bands a gap of 0.25 eV.", "The bands have next to no gap or overlap, against a gap or overlap of under 0.05 eV without spin–orbit coupling. A narrow gap or an overlap can change much with the method, and these results with it.", "Within 0.3 eV of their top, the valence bands have maxima at a point near k = (0.11, 0, 0) (4 valleys, in one spin–orbit branch) and at Γ (one valley, 0.20 eV lower). Here k is in the reciprocal axes of the conventional cell. Valleys with a barrier of under 15 meV between them count as one. Where the coupling parts the spins, a valley that is named for a point may lie beside it.", "If the real crystal has a gap, even HSE06 may leave it too narrow or closed, since the structure was relaxed without one, which can move the bonds that set it.", "The highest power factor is sought among the dopings of 10¹⁷ to 10²¹ per cm³ that give the coefficient the carriers' own sign, and leave the Fermi level within 0.5 eV of the gap. At 600 and 900 K it is still rising at one of those limits. At 300 K its coefficient is under 100 μV/K in size, so the carriers' own conduction of heat would leave a poor thermoelectric.", "The remaining notes are on the crystal's structure and ground state.", "The ground state's bands, in r²SCAN+rVV10, touch or overlap only slightly, and that functional can close a real gap."]}, "run_times": {"this_property": ["r²SCAN single point, 2 runs (8 atoms): 3 s (36 k-points) and 13 s (392 k-points) on 4 vCPUs (AMD EPYC).", "r²SCAN single point with band energies, 2 runs (8 atoms, 200 k-points): 8 s (bands at 100 k-points) and 17 s (bands at 280 k-points) on 16 vCPUs (AMD EPYC).", "r²SCAN single point with band energies (8 atoms, 200 k-points, bands at 12 k-points): 19 s on 4 vCPUs (Intel Xeon Platinum 8488C).", "r²SCAN+SOC single point with band energies, 4 runs (8 atoms, 200 k-points): from 11 s (bands at 20 k-points) to 37 s (bands at 92 k-points) on 16 vCPUs (AMD EPYC), summing to 89 s.", "BoltzTraP2, band interpolation and Boltzmann transport (8 atoms, 12 bands, 161 irreducible k-points): 9 s on 4 vCPUs (AMD EPYC).", "BoltzTraP2, band interpolation and search for valleys (8 atoms, 12 bands, 161 irreducible k-points): 7 s on 4 vCPUs (AMD EPYC).", "Together these used 34 vCPU-minutes."]}}